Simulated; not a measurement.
{"material": "amorphous SiO₂/largely crystalline HfO₂ with an oxide layer of 75% Sm and 25% Al", "family": "dipole layers between amorphous silica and largely crystalline hafnia", "design": {"dopant": "Sm", "codopant": "Al", "share": 25}, "added_cations_1e14_per_cm2": {"Al": 1.81, "Sm": 5.44}, "method": "Learned potentials made this structure. NEP89 quenched the two films, and PET-MAD relaxed them, and then, with every mass set to 25 u, melted the middle of the stack at 5000 K, held it at 3200 K for 4.5 ps, cooled it to 1400 K in 9 ps and then to 100 K, and relaxed it. r²SCAN in our DFT code at 500 eV (PAW, Γ point, dipole correction) then relaxed it for up to 12 steps, towards 0.12 eV/Å. Atoms tagged 0 stayed where the potentials put them, and those tagged 2 moved as one body. The undoped stacks' and crystalline oxides' values were calculated beforehand in our DFT code, with the same PAW files. A threshold shift is the vacuum step of a blank, which is the same stack with a layer of HfO₂, less this stack's. The learned potential is poor for open 4f shells, so it melted Y in place of Sm, and only the DFT relaxation tells the two apart. There Sm is trivalent, with its 4f electrons held in the core, so their levels are left out of the gap.", "check_against_measurements": "This method missed its check: for six elements, differences between mean shifts were 0.32 V off, where 0.25 was allowed and predicting no change gives 0.44. That supports a large change's direction, and not its size. The other quantities are unchecked. Measured with Al alone, in other stacks: +40 mV for each 10¹⁴/cm² (Suarez-Segovia et al., IEEE Electron Device Letters), and +0.12 V for 0.56 nm of its oxide (Zheng et al., IEEE Transactions on Electron Devices, 2022). No measured shift was compared for Sm.", "limits": "There is no silicon channel, gate metal or fixed charge, and the layer was put at the interface by hand. The potentials have no explicit long-range electrostatics. PET-MAD's energies favour large dipoles more than r²SCAN's do, so it probably exaggerates differences between layers. The slab's free faces can set its gap. The melt's height is fixed by an assumed volume for each oxide, which the added thickness mostly repeats.", "note": "This is one small glass. Its step scatters from glass to glass by 0.6 to 1.2 V, depending on the layer, so only the mean of many is a prediction. A state's shares are as our DFT code divides it among the atoms, and another division would give other shares.", "caution": "Some of these results are doubtful; see the notes after them.", "zero_of_the_shifts": "The blank only adds HfO₂ to HfO₂, which should shift nothing, yet its vacuum step lies 0.26 ± 0.05 V from that of the stack with no layer, for an unknown cause. So the zero of these shifts is unsure by about that much, and those from the blank were mostly more negative than the measured ones.", "threshold_shift_of_all_cells_V": {"mean": -0.41, "standard_error": 0.08, "cells": 128, "mean_from_the_stack_with_no_layer": -0.145}, "r2SCAN": {"vacuum_step_hafnia_less_silica_eV": -0.609, "slab_gap_eV": 3.792, "highest_filled_state_shares": {"O": 0.96, "Si": 0.0, "Hf": 0.04, "Sm": 0.0, "Al": 0.0}, "lowest_empty_state_shares": {"O": 0.45, "Si": 0.02, "Hf": 0.09, "Sm": 0.44, "Al": 0.0}, "threshold_shift_V": 0.062, "largest_force_left_eV_per_angstrom": 0.733, "dopants": {"Al": {"effective_coordination_number": 4.2, "oxygen_bond_angstrom": 1.798, "share_of_its_oxygens_on_Si": 0.44, "share_of_its_oxygens_on_Hf": 0.67}, "Sm": {"effective_coordination_number": 5.07, "oxygen_bond_angstrom": 2.301, "share_of_its_oxygens_on_Si": 0.43, "share_of_its_oxygens_on_Hf": 0.57}}, "Si_O_Si_bridges": 42, "oxygens_on_one_Si": 13, "O_O_bonds": 0}, "structure_from_the_learned_potentials": {"cell_angstrom": [10.5, 10.5, 29.0], "elements": "O O Si Si O O O O O Si O O O Si Si Si O O Si O Si O O Si O Si O Si O O O O O O O Si Si O Si O Si Si Si O O O Si Si O Si O O O O Si O O Si O O O O O O Si O O O O O Si O Hf O O O O Hf Hf Hf O O O O O Hf O Hf O Hf O O O O Hf Hf O O Hf O O O Hf Hf Hf O O O O Hf O O Hf O O Hf Hf O O O O O O O O Hf O Hf O O O O Hf O O O Hf Hf O Hf O O Hf O O O O O Sm Sm O Sm Al O O Al O Sm Sm O O Sm O O", "tags": "01011100010100111110101100111011011000000010000101000001101110110101001122121222111121212111222212121112122211222112112212211112111212212221121211111111111111111111", "positions_angstrom": [[4.548, 9.423, 6.219], [9.936, 3.592, 9.187], [1.286, 8.733, 8.828], [0.708, 2.696, 9.65], [5.982, 1.387, 17.769], [3.558, 1.424, 10.869], [8.358, 1.677, 8.389], [8.595, 7.397, 7.682], [8.01, 4.345, 7.494], [4.666, 6.653, 10.181], [7.079, 8.586, 5.729], [0.372, 2.036, 11.089], [4.397, 6.359, 8.606], [4.321, 5.8, 7.109], [4.267, 8.501, 12.392], [7.939, 3.506, 19.138], [9.195, 8.506, 10.227], [8.2, 9.043, 14.419], [0.488, 2.416, 12.681], [0.946, 1.65, 8.371], [9.357, 7.293, 9.149], [2.76, 8.645, 8.14], [5.925, 1.319, 9.636], [7.617, 5.735, 11.126], [8.089, 6.135, 5.503], [7.242, 4.876, 6.15], [4.57, 7.131, 13.213], [4.485, 2.059, 9.659], [1.942, 1.721, 13.144], [6.336, 0.711, 5.247], [4.484, 8.163, 10.791], [3.459, 5.804, 10.93], [6.229, 2.314, 7.286], [5.593, 9.417, 13.004], [7.958, 6.691, 12.439], [0.662, 1.818, 6.76], [0.393, 9.435, 6.153], [3.767, 2.085, 8.221], [6.037, 2.273, 5.689], [2.039, 2.406, 6.184], [8.977, 3.139, 7.958], [6.831, 1.205, 8.287], [3.376, 1.93, 12.414], [0.237, 0.528, 5.854], [6.647, 10.227, 7.666], [4.456, 2.57, 5.548], [3.451, 2.866, 6.803], [10.416, 8.883, 11.304], [1.895, 8.942, 5.711], [3.284, 4.225, 10.776], [9.952, 2.892, 6.675], [6.951, 3.549, 5.177], [3.434, 4.455, 7.086], [9.718, 8.455, 5.56], [8.378, 7.651, 6.095], [4.618, 3.627, 10.065], [1.974, 3.708, 9.984], [3.227, 8.516, 6.566], [9.813, 10.051, 12.191], [0.333, 4.006, 12.961], [4.678, 1.457, 13.24], [3.613, 6.975, 6.239], [7.722, 4.232, 11.681], [6.135, 6.131, 10.576], [6.135, 9.835, 6.169], [8.71, 6.019, 9.938], [0.512, 7.299, 9.004], [0.417, 7.681, 12.316], [0.296, 9.447, 7.766], [5.799, 5.492, 6.543], [5.81, 0.377, 13.726], [1.18, 9.373, 10.313], [1.438, 0.155, 22.293], [5.272, 8.909, 21.814], [0.357, 9.271, 17.574], [0.069, 0.159, 23.766], [9.249, 6.393, 19.007], [9.275, 1.905, 23.393], [1.437, 7.155, 22.292], [9.275, 8.903, 23.396], [5.902, 9.2, 17.937], [4.016, 0.144, 19.154], [3.397, 4.373, 16.425], [7.001, 2.93, 15.534], [5.318, 7.158, 23.772], [4.293, 0.039, 17.092], [8.129, 0.155, 23.822], [0.316, 5.443, 19.695], [2.55, 1.905, 22.009], [7.054, 4.919, 16.044], [3.018, 6.89, 15.548], [5.583, 6.05, 17.372], [0.07, 7.158, 23.767], [8.129, 3.656, 23.82], [4.022, 8.904, 23.397], [6.686, 7.155, 22.298], [2.835, 9.687, 16.066], [0.022, 5.411, 21.809], [2.438, 3.36, 18.004], [7.798, 1.905, 22.01], [1.055, 7.28, 20.181], [0.665, 2.241, 17.896], [7.409, 6.881, 18.369], [1.437, 3.655, 22.292], [0.083, 9.038, 19.573], [8.129, 7.154, 23.823], [5.318, 0.157, 23.771], [7.798, 5.406, 22.009], [6.624, 3.334, 20.073], [7.645, 10.468, 18.543], [7.8, 8.904, 22.01], [5.318, 3.657, 23.772], [4.021, 5.405, 23.398], [0.005, 10.02, 14.972], [1.262, 3.523, 20.099], [4.022, 1.904, 23.399], [9.258, 8.616, 16.127], [7.652, 4.625, 18.003], [0.023, 8.91, 21.81], [5.272, 5.41, 21.815], [1.833, 5.356, 18.248], [0.069, 3.656, 23.765], [2.877, 3.656, 23.82], [7.734, 7.02, 16.212], [8.21, 0.257, 16.567], [10.313, 1.899, 19.718], [3.886, 3.213, 19.264], [6.687, 0.154, 22.299], [1.162, 0.168, 20.085], [9.21, 0.045, 19.826], [6.465, 7.402, 20.045], [2.877, 0.155, 23.821], [4.953, 8.819, 19.699], [0.022, 1.91, 21.807], [2.551, 8.906, 22.006], [8.501, 8.639, 18.196], [9.274, 5.405, 23.394], [6.686, 3.656, 22.298], [5.271, 1.91, 21.814], [3.554, 6.288, 17.374], [8.4, 2.029, 18.609], [2.876, 7.155, 23.819], [5.146, 1.837, 19.71], [2.55, 5.406, 22.008], [5.821, 5.365, 14.576], [8.537, 4.892, 14.695], [10.455, 7.288, 15.178], [9.787, 1.748, 13.584], [1.127, 0.528, 16.584], [8.035, 3.135, 13.477], [3.087, 1.63, 16.994], [3.771, 5.234, 14.331], [9.15, 10.465, 13.72], [7.327, 0.916, 13.521], [2.957, 9.246, 12.842], [6.886, 1.354, 16.204], [9.307, 3.835, 19.935], [6.7, 7.466, 14.025], [1.736, 8.51, 14.479], [5.608, 0.335, 15.37], [3.404, 3.626, 12.347], [9.94, 6.043, 13.417], [3.64, 7.716, 18.789], [6.417, 0.135, 20.194]]}, "structure_after_r2SCAN": {"cell_angstrom": [10.5, 10.5, 29.0], "elements": "O O Si Si O O O O O Si O O O Si Si Si O O Si O Si O O Si O Si O Si O O O O O O O Si Si O Si O Si Si Si O O O Si Si O Si O O O O Si O O Si O O O O O O Si O O O O O Si O Hf O O O O Hf Hf Hf O O O O O Hf O Hf O Hf O O O O Hf Hf O O Hf O O O Hf Hf Hf O O O O Hf O O Hf O O Hf Hf O O O O O O O O Hf O Hf O O O O Hf O O O Hf Hf O Hf O O Hf O O O O O Sm Sm O Sm Al O O Al O Sm Sm O O Sm O O", "tags": "01011100010100111110101100111011011000000010000101000001101110110101001122121222111121212111222212121112122211222112112212211112111212212221121211111111111111111111", "positions_angstrom": [[4.548, 9.423, 6.219], [9.936, 3.6, 9.18], [1.286, 8.733, 8.828], [0.759, 2.759, 9.605], [5.944, 1.4, 17.382], [3.445, 1.287, 10.647], [8.358, 1.677, 8.389], [8.595, 7.397, 7.682], [8.01, 4.345, 7.494], [4.561, 6.694, 10.17], [7.079, 8.586, 5.729], [0.517, 2.194, 11.097], [4.397, 6.359, 8.606], [4.321, 5.8, 7.109], [4.142, 8.88, 12.071], [7.891, 3.535, 18.696], [9.162, 8.562, 10.126], [8.185, 9.043, 14.046], [0.56, 2.519, 12.704], [0.946, 1.65, 8.371], [9.364, 7.316, 9.112], [2.76, 8.645, 8.14], [5.939, 1.281, 9.64], [7.543, 5.802, 10.96], [8.089, 6.135, 5.503], [7.242, 4.876, 6.15], [3.985, 7.642, 13.081], [4.491, 2.01, 9.637], [1.846, 1.609, 13.268], [6.336, 0.711, 5.247], [4.183, 8.246, 10.574], [3.548, 5.681, 11.028], [6.229, 2.314, 7.286], [5.64, 9.496, 12.535], [8.002, 6.616, 12.305], [0.662, 1.818, 6.76], [0.393, 9.435, 6.153], [3.767, 2.085, 8.221], [6.037, 2.273, 5.689], [2.039, 2.406, 6.184], [8.977, 3.139, 7.958], [6.831, 1.205, 8.287], [3.224, 1.417, 12.294], [0.237, 0.528, 5.854], [6.647, 10.227, 7.666], [4.456, 2.57, 5.548], [3.451, 2.866, 6.803], [10.343, 9.046, 11.183], [1.895, 8.942, 5.711], [3.289, 4.09, 10.756], [9.952, 2.892, 6.675], [6.951, 3.549, 5.177], [3.434, 4.455, 7.086], [9.718, 8.455, 5.56], [8.378, 7.651, 6.095], [4.664, 3.564, 10.07], [2.017, 3.801, 9.784], [3.227, 8.516, 6.566], [9.702, 10.323, 11.856], [0.661, 4.106, 13.049], [4.726, 1.461, 12.953], [3.613, 6.975, 6.239], [7.437, 4.244, 11.245], [6.094, 6.484, 10.607], [6.135, 9.835, 6.169], [8.692, 6.046, 9.84], [0.512, 7.299, 9.004], [0.363, 7.911, 12.24], [0.296, 9.447, 7.766], [5.799, 5.492, 6.543], [5.827, 0.377, 13.408], [1.185, 9.44, 10.264], [1.404, 0.2, 21.852], [5.238, 8.954, 21.373], [0.307, 9.507, 17.135], [0.035, 0.204, 23.325], [9.184, 6.358, 18.487], [9.241, 1.95, 22.953], [1.403, 7.2, 21.851], [9.241, 8.948, 22.955], [5.898, 9.23, 17.535], [3.993, 0.169, 18.794], [3.373, 4.354, 16.102], [6.704, 2.933, 15.145], [5.284, 7.203, 23.331], [4.249, 0.065, 16.754], [8.095, 0.2, 23.381], [0.239, 5.491, 19.262], [2.515, 1.95, 21.569], [6.801, 4.9, 15.658], [2.857, 6.819, 15.276], [5.509, 6.093, 16.936], [0.036, 7.203, 23.326], [8.095, 3.7, 23.38], [3.988, 8.948, 22.956], [6.652, 7.2, 21.858], [2.825, 9.782, 15.658], [-0.012, 5.456, 21.368], [2.404, 3.387, 17.707], [7.763, 1.95, 21.569], [0.98, 7.328, 19.722], [0.623, 2.336, 17.492], [7.36, 6.909, 17.905], [1.403, 3.7, 21.852], [0.12, 9.146, 19.133], [8.095, 7.199, 23.382], [5.284, 0.202, 23.33], [7.764, 5.451, 21.568], [6.59, 3.363, 19.64], [7.632, 10.498, 18.138], [7.766, 8.949, 21.569], [5.284, 3.702, 23.332], [3.987, 5.449, 22.958], [-0.065, 9.993, 14.54], [1.22, 3.565, 19.675], [3.988, 1.949, 22.958], [9.26, 8.703, 15.781], [7.544, 4.618, 17.549], [-0.011, 8.954, 21.369], [5.237, 5.455, 21.374], [1.789, 5.384, 17.877], [0.035, 3.701, 23.324], [2.843, 3.701, 23.38], [7.649, 7.02, 15.779], [8.175, 0.322, 16.143], [10.267, 1.946, 19.282], [3.855, 3.279, 18.962], [6.653, 0.199, 21.858], [1.165, 0.254, 19.666], [9.202, 0.085, 19.396], [6.434, 7.418, 19.605], [2.843, 0.2, 23.38], [4.944, 8.846, 19.29], [-0.012, 1.955, 21.367], [2.517, 8.95, 21.565], [8.484, 8.661, 17.783], [9.24, 5.45, 22.954], [6.652, 3.7, 21.858], [5.237, 1.955, 21.374], [3.467, 6.306, 17.048], [8.36, 2.06, 18.177], [2.842, 7.2, 23.379], [5.106, 1.877, 19.304], [2.516, 5.45, 21.567], [5.626, 5.398, 14.09], [8.397, 4.803, 14.428], [10.51, 7.33, 15.073], [9.738, 1.921, 13.469], [1.1, 0.786, 15.941], [7.786, 3.151, 13.079], [3.121, 1.695, 16.671], [3.476, 5.073, 13.977], [9.092, 10.54, 13.451], [7.336, 0.9, 13.235], [3.117, 10.06, 12.502], [6.811, 1.368, 15.826], [9.254, 3.871, 19.499], [6.554, 7.538, 13.732], [1.835, 8.501, 14.125], [5.609, 0.215, 15.021], [3.211, 3.293, 12.186], [9.962, 6.047, 13.384], [3.59, 7.828, 18.328], [6.404, 0.164, 19.765]]}, "notes_on_the_results": {"known_limit": "Where our DFT code holds a lanthanide's 4f shell in the core, it uses pslibrary's PAW files with an added f projector. That projector was set by agreement with VASP, so a repeat in VASP isn't wholly independent. "}, "run_times": ["melt and quench of 2 cells with the learned potential PET-MAD, 64 runs (164 atoms): 2,030 to 4,439 s each on 4 vCPUs (AMD EPYC, Intel Xeon).", "r²SCAN relaxation in our DFT code, 128 runs (164 atoms): 111 to 1,265 s each on 16 vCPUs (AMD EPYC, Intel Xeon).", "HSE06 single point in our DFT code, 4 runs (164 atoms): 467 to 897 s each on 16 vCPUs (AMD EPYC, Intel Xeon)."]}